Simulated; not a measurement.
{"formula": "UMo13P9", "space_group": "P-6m2", "property": "optical response and colour of a metal", "method": {"name": "r²SCAN", "program": "dft", "known_error": "In our tests on 21 metals, its reflectance near 633 nm missed the measured one by 4 percentage points in the median, but by 19 to 28 in copper, TiN and AuAl₂, and in an earlier test by 38 in VN."}, "notes": ["The spectrum is that of independent particles, without local fields or spin–orbit coupling. The free electrons' damping isn't calculated, but taken as 0.1 eV. The transitions between bands are smeared by 0.1 eV, and their lifetimes, which would smooth peaks and dips, are left out.", "A reflectance is a flat surface's at normal incidence, and the colour is that of its mirror reflection in daylight. They and ε are means over polarisations. The film is free-standing and has that mean ε, and the sunlight is AM1.5G. The sphere is far smaller than the wavelength, and a value for a range is a mean over photon energy.", "These are the figures of the magnetic order that is given, and can change much with that order. The plasma energy and colour can be far off if the moments are false. Correlation, which makes the electrons of a narrow f band heavier, is left out, so the real plasma energies are probably lower. r²SCAN misplaces the f levels of uranium, so the transitions from or to them are unreliable.", "The lowest plasmon is taken as the first energy at which ε₁ rises through zero with an ε₂ under 2, or under 5 if that zero is sharp. The strongest peak of energy loss can lie far higher. Over 8 eV ε₁ often grazes zero, so the plasmon can be many eV wide, and another zero could have counted. Its energy hasn't been tested against measurement.", "The remaining notes are on the crystal's structure and ground state.", "A partly filled 5f shell has several states in r²SCAN, and a calculation can end in one that is up to 0.1 eV per atom above the lowest, with another gap and another ranking of the magnetic orders. In our tests, r²SCAN's volumes for metals with moments on uranium ran from 4% too small to 7% too large.", "DFT can miss strong correlation in the 5f bands of uranium, so the real states at the Fermi level may be quite different.", "r²SCAN can give a metal moments that are too large, or that the real one lacks, and can choose the wrong order."], "caution": "The crystal's structure or ground state is in some doubt; see the notes after the results.", "structure": {"cell": {"a": 10.853, "c": 3.301}, "sites": [["U", "1a", 0, 0, 0], ["Mo", "1c", "1/3", "2/3", 0], ["Mo", "3k", 0.5742, 0.4258, 0.5], ["Mo", "3k", 0.8585, 0.1415, 0.5], ["Mo", "6l", 0.0537, 0.3839, 0], ["P", "3j", 0.7673, 0.2327, 0], ["P", "3k", 0.1279, 0.8721, 0.5], ["P", "3k", 0.43, 0.57, 0.5]], "relaxed_in": "r²SCAN", "starting_structure": "a measured one from the Crystallography Open Database"}, "values": {"unscreened_plasma_energy_of_free_electrons_eV": 2.25, "least_unscreened_plasma_energy_over_polarisations_eV": 1.72, "polarisation_of_plasmon_and_onset": "along c", "lowest_plasmon_eV": 22.67, "interband_onset_eV": null, "reflectance_percent": {"450 nm": 54, "550 nm": 53, "633 nm": 56, "650 nm": 57}, "permittivity_at_633_nm": {"ε1": 0.5, "ε2": 23}, "interband_ε2": {"0.5 eV": 113, "0.75 eV": 66, "1 eV": 54, "1.25 eV": 43, "1.5 eV": 32, "2 eV": 23, "3 eV": 18, "5 eV": 11}, "colour_CIELAB": {"L*": 78, "a*": 2, "b*": 0, "C*": 2}, "sunlight_absorbed_by_an_opaque_piece_percent": 40, "daylight_through_a_10_nm_film_percent": 20, "width_of_hyperbolic_range_eV": 0.0, "absorption_of_a_small_sphere_in_water_um2_per_um3": {"400 to 700 nm": 12, "700 to 1350 nm": 4.0}, "mean_interband_ε2_from_800_to_2500_nm": 57}, "ground_state": {"method": "r²SCAN", "program": "dft", "energy_above_hull_meV_per_atom": 11, "magnetic_order": "ferromagnetic", "kind_of_order_is_decided_in_this_method": false}, "notes_on_the_results": {"notes": ["The DFT code found the electrons' ground state again for the spectrum, with its own PAW datasets, at the structure that an earlier build had relaxed. The spectrum's ε₁ includes, at each photon energy, the part from the empty bands above those that are summed, and from the atoms' cores where their datasets allow that.", "The free electrons' plasma energy is 2.25 eV (1.7 across c and 3.1 along c). The plasmon is given for light polarised along c, where the crystal conducts best. That polarisation's ε₁ first rises through zero at 0.89 eV, but with an ε₂ of 43 that is too damped to count as a plasmon. The lowest zero that is sharp, or has little loss, is the plasmon at 22.67 eV.", "For light polarised along c, the ε₂ of the transitions between bands is already over 1 at 0.3 eV, the lowest energy that is looked at, so no onset is given. A clear window, in which it stays under 1 just above the plasmon, is looked for only where the plasmon lies under 5 eV.", "At 633 nm, by axis, ε is −1.9 + 22i across c and 5.2 + 26i along c.", "The absorption of a small sphere of it in water has no strong, clear peak between 0.5 and 5 eV, but rises to 41 μm² per μm³ by 5 eV. The sphere's plasmon needs ε₁ near −3.5 and a small ε₂.", "From 5.32 eV to 6.51 eV, ε₁ is negative for one polarisation and positive for another, and that is the widest of several such stretches. But to count as hyperbolic it has to be larger in size than ε₂ in both, and no such range is 0.05 eV wide. Within that stretch it comes nearest at 5.76 eV, where ε is 1.3 + 12i across c and −1.1 + 12i along c.", "ε₁ only grazes zero at the plasmon of 22.67 eV, so a small change in ε₁ would remove that crossing. At energies just above the plasmon it stays under 0.02, and it turns negative again at 22.79 eV. Its widest positive stretch after that is from 22.96 eV to the spectrum's end, at 24.00 eV.", "The remaining notes are on the crystal's structure and ground state.", "The ground state's moments on uranium are the spins alone, without the orbital moments that spin–orbit coupling brings. The real moments on uranium, and their order, may be quite different, and in many such metals they vanish.", "The magnetic order is undecided, since the lowest states are too close to rank with confidence."]}, "run_times": {"this_property": ["r²SCAN single point with independent-particle optics (23 atoms, 540 k-points, 183 empty bands, k·p interpolation between the k-points, spin-polarised): 7.4 min on 16 vCPUs (Intel Xeon)."]}}